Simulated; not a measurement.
{"material": "amorphous SiO₂/largely crystalline HfO₂ with an oxide layer of 50% In and 50% Mo", "family": "dipole layers between amorphous silica and largely crystalline hafnia", "design": {"dopant": "Mo", "codopant": "In", "share": 50}, "added_cations_1e14_per_cm2": {"In": 3.63, "Mo": 3.63}, "method": "Learned potentials made this structure. NEP89 quenched the two films, and PET-MAD relaxed them, and then, with every mass set to 25 u, melted the middle of the stack at 5000 K, held it at 3200 K for 4.5 ps, cooled it to 1400 K in 9 ps and then to 100 K, and relaxed it. r²SCAN at 500 eV (PAW, Γ point, dipole correction) then relaxed it for up to 12 steps, towards 0.12 eV/Å. Atoms tagged 0 stayed where the potentials put them, and those tagged 2 moved as one body. The undoped stacks' and crystalline oxides' values were calculated beforehand in the DFT code, with the same PAW files. A threshold shift is the vacuum step of a blank, which is the same stack with a layer of HfO₂, less this stack's.", "check_against_measurements": "This method missed its check: for six elements, differences between mean shifts were 0.32 V off, where 0.25 was allowed and predicting no change gives 0.44. That supports a large change's direction, and not its size. The other quantities are unchecked. No measured shift was compared for In. No measured shift was compared for Mo.", "limits": "There is no silicon channel, gate metal or fixed charge, and the layer was put at the interface by hand. The potentials have no explicit long-range electrostatics. PET-MAD's energies favour large dipoles more than r²SCAN's do, so it probably exaggerates differences between layers. The slab's free faces can set its gap. The melt's height is fixed by an assumed volume for each oxide, which the added thickness mostly repeats.", "note": "This is one small glass. Its step scatters from glass to glass by 0.6 to 1.2 V, depending on the layer, so only the mean of many is a prediction. A state's shares are as the DFT code divides it among the atoms, and another division would give other shares.", "zero_of_the_shifts": "The blank only adds HfO₂ to HfO₂, which should shift nothing, yet its vacuum step lies 0.26 ± 0.05 V from that of the stack with no layer, for an unknown cause. So the zero of these shifts is unsure by about that much, and those from the blank were mostly more negative than the measured ones. This layer's mean shift is negative from the blank and positive from the stack with no layer, so the calculation doesn't show which way it moves a threshold.", "threshold_shift_of_all_cells_V": {"mean": -0.236, "standard_error": 0.079, "cells": 126, "mean_from_the_stack_with_no_layer": 0.022}, "r2SCAN": {"vacuum_step_hafnia_less_silica_eV": 0.665, "slab_gap_eV": 1.257, "highest_filled_state_shares": {"O": 0.96, "Si": 0.0, "Hf": 0.04, "In": 0.0, "Mo": 0.0}, "lowest_empty_state_shares": {"O": 0.41, "Si": 0.02, "Hf": 0.0, "In": 0.01, "Mo": 0.55}, "threshold_shift_V": -2.345, "largest_force_left_eV_per_angstrom": 0.106, "dopants": {"In": {"effective_coordination_number": 4.75, "oxygen_bond_angstrom": 2.133, "share_of_its_oxygens_on_Si": 0.3, "share_of_its_oxygens_on_Hf": 0.6}, "Mo": {"effective_coordination_number": 3.85, "oxygen_bond_angstrom": 1.771, "share_of_its_oxygens_on_Si": 0.35, "share_of_its_oxygens_on_Hf": 0.24}}, "Si_O_Si_bridges": 42, "oxygens_on_one_Si": 12, "O_O_bonds": 0}, "structure_from_the_learned_potentials": {"cell_angstrom": [10.5, 10.5, 30.0], "elements": "O O Si O O Si O Si Si O O O Si O O O O O O O O O O Si O O O O O Si Si O Si Si O O O O Si O O O O Si Si O Si Si Si O O Si Si O Si O O O Si O O O Si O Si O O Si O O O Si O O Hf O O O Hf O Hf O O O O O O Hf O O Hf O O O O O Hf O Hf O Hf O Hf O Hf Hf O Hf Hf Hf O Hf O O Hf O O Hf O Hf O Hf O O O O O O O O Hf Hf O Hf O O O O Hf O Hf O O O O O In O O Mo In O O O O O O In Mo O O Mo O O O O O In Mo O", "tags": "10111001000001111011110001100110010111100010001010000010110100100001101012122121121112211211112112221122221222212121212211221221111211122221121211111111111111111111111111", "positions_angstrom": [[7.043, 9.544, 11.625], [4.267, 9.809, 8.795], [3.558, 0.77, 11.952], [6.582, 0.383, 13.865], [8.508, 4.398, 11.624], [1.011, 0.326, 6.747], [6.202, 9.382, 6.874], [4.951, 5.145, 17.116], [4.406, 6.244, 7.216], [1.91, 1.123, 5.646], [3.037, 5.492, 7.607], [6.726, 3.792, 5.187], [10.164, 8.204, 6.635], [1.191, 6.587, 9.887], [5.12, 1.057, 11.884], [0.304, 0.527, 12.092], [0.052, 6.678, 14.7], [7.624, 4.59, 7.605], [1.511, 9.38, 10.305], [8.463, 8.616, 14.402], [2.002, 5.238, 11.96], [3.011, 0.834, 10.428], [8.337, 10.475, 7.865], [10.288, 6.881, 9.176], [7.386, 8.302, 8.913], [1.966, 4.106, 9.408], [7.683, 6.518, 13.18], [5.408, 3.419, 7.468], [9.9, 5.67, 8.17], [0.161, 9.64, 11.195], [4.056, 8.452, 13.092], [10.489, 1.35, 7.453], [3.357, 1.663, 6.173], [2.191, 5.416, 10.356], [8.288, 2.269, 6.533], [0.231, 3.306, 12.555], [3.712, 5.969, 10.205], [4.507, 5.515, 12.657], [7.639, 9.611, 10.088], [9.252, 4.658, 5.683], [2.946, 2.609, 7.454], [0.332, 9.541, 6.022], [3.333, 9.875, 12.762], [2.288, 4.052, 7.782], [7.985, 3.82, 6.214], [8.599, 2.178, 9.169], [7.283, 2.033, 10.09], [4.647, 9.438, 7.254], [2.697, 10.144, 9.368], [0.233, 6.815, 6.0], [1.908, 10.267, 7.972], [6.268, 4.406, 8.458], [8.918, 1.454, 7.771], [4.84, 5.424, 5.85], [2.953, 5.698, 13.211], [10.433, 8.205, 8.249], [0.007, 8.483, 12.349], [6.44, 3.42, 9.78], [7.622, 9.087, 7.528], [9.179, 6.906, 10.41], [4.16, 0.255, 6.4], [5.475, 5.844, 8.425], [6.597, 0.514, 12.27], [4.175, 7.852, 7.006], [10.364, 5.351, 6.638], [8.543, 8.26, 6.475], [1.026, 4.237, 6.781], [4.818, 6.358, 11.298], [9.272, 9.756, 10.337], [4.233, 2.712, 5.256], [7.537, 1.739, 11.687], [5.255, 3.833, 5.872], [0.782, 3.11, 18.762], [6.766, 0.778, 24.753], [6.094, 9.61, 20.511], [6.769, 4.277, 24.763], [1.515, 0.776, 24.754], [9.732, 8.044, 16.844], [2.811, 9.518, 24.385], [5.421, 7.831, 21.09], [9.598, 6.136, 20.566], [9.536, 2.525, 22.994], [5.293, 0.789, 21.169], [7.975, 10.326, 20.019], [4.768, 6.439, 16.1], [9.208, 7.777, 24.806], [6.814, 6.024, 22.802], [7.481, 4.221, 17.676], [8.636, 5.52, 18.869], [6.811, 9.527, 22.796], [9.649, 9.425, 20.731], [5.812, 10.242, 18.641], [0.43, 7.767, 21.151], [8.441, 7.79, 20.692], [6.815, 2.534, 22.799], [1.012, 5.214, 16.913], [7.593, 0.774, 18.238], [1.563, 6.022, 22.802], [2.813, 2.521, 24.387], [6.767, 7.779, 24.755], [1.964, 8.039, 19.519], [10.476, 0.806, 21.16], [8.062, 9.524, 24.38], [4.283, 9.52, 22.994], [0.149, 0.775, 23.28], [8.063, 2.523, 24.384], [0.366, 9.36, 19.143], [8.063, 6.024, 24.387], [2.812, 6.019, 24.389], [0.148, 7.774, 23.281], [3.956, 7.771, 24.812], [1.908, 4.849, 18.827], [3.961, 4.27, 24.813], [5.221, 8.572, 14.211], [5.397, 7.772, 23.284], [6.651, 8.956, 16.348], [4.286, 6.022, 23.001], [0.459, 9.59, 17.129], [1.515, 7.771, 24.757], [0.152, 4.275, 23.284], [0.0, 4.309, 21.122], [4.304, 2.535, 20.546], [9.208, 0.772, 24.805], [9.534, 9.526, 22.988], [9.208, 3.825, 16.741], [3.956, 0.766, 24.807], [1.566, 2.531, 22.8], [4.577, 2.155, 18.67], [7.568, 2.58, 18.791], [1.775, 0.72, 17.352], [3.533, 0.484, 18.363], [5.402, 4.274, 23.288], [0.535, 1.91, 14.874], [1.067, 2.456, 20.659], [4.295, 0.057, 16.176], [4.288, 2.524, 23.0], [1.561, 9.522, 22.798], [9.211, 4.273, 24.807], [5.397, 0.772, 23.282], [0.489, 6.366, 19.068], [9.719, 6.091, 17.15], [1.518, 4.274, 24.762], [7.859, 5.966, 16.288], [9.536, 6.024, 22.997], [5.868, 3.994, 16.485], [6.789, 0.498, 9.66], [6.622, 7.128, 15.182], [6.338, 6.026, 10.797], [5.33, 4.184, 21.128], [5.913, 10.321, 15.548], [2.525, 6.42, 16.082], [5.82, 5.514, 18.469], [3.425, 4.795, 17.507], [2.636, 1.278, 20.128], [2.892, 7.363, 13.523], [2.732, 1.91, 12.803], [6.77, 1.127, 16.359], [5.007, 6.009, 20.343], [8.013, 5.989, 11.559], [3.054, 6.382, 19.705], [2.683, 3.806, 20.425], [10.141, 8.289, 14.195], [2.604, 5.009, 14.572], [2.001, 8.08, 17.388], [9.453, 0.56, 17.368], [4.681, 7.928, 11.668], [0.662, 9.514, 15.002], [0.121, 2.331, 16.976], [0.901, 1.918, 13.166], [3.433, 9.323, 19.486]]}, "structure_after_r2SCAN": {"cell_angstrom": [10.5, 10.5, 30.0], "elements": "O O Si O O Si O Si Si O O O Si O O O O O O O O O O Si O O O O O Si Si O Si Si O O O O Si O O O O Si Si O Si Si Si O O Si Si O Si O O O Si O O O Si O Si O O Si O O O Si O O Hf O O O Hf O Hf O O O O O O Hf O O Hf O O O O O Hf O Hf O Hf O Hf O Hf Hf O Hf Hf Hf O Hf O O Hf O O Hf O Hf O Hf O O O O O O O O Hf Hf O Hf O O O O Hf O Hf O O O O O In O O Mo In O O O O O O In Mo O O Mo O O O O O In Mo O", "tags": "10111001000001111011110001100110010111100010001010000010110100100001101012122121121112211211112112221122221222212121212211221221111211122221121211111111111111111111111111", "positions_angstrom": [[7.083, 9.533, 11.614], [4.267, 9.809, 8.795], [3.617, 0.71, 11.965], [6.785, 0.388, 13.849], [8.623, 4.287, 11.314], [1.011, 0.326, 6.747], [6.202, 9.382, 6.874], [5.199, 5.135, 17.035], [4.406, 6.244, 7.216], [1.91, 1.123, 5.646], [3.037, 5.492, 7.607], [6.726, 3.792, 5.187], [10.164, 8.204, 6.635], [1.204, 6.581, 9.857], [5.175, 1.018, 11.917], [0.328, 0.586, 12.017], [0.334, 6.587, 14.405], [7.624, 4.59, 7.605], [1.519, 9.38, 10.3], [8.489, 8.379, 14.292], [2.069, 5.251, 11.942], [3.059, 0.814, 10.44], [8.337, 10.475, 7.865], [10.288, 6.881, 9.176], [7.386, 8.302, 8.913], [1.997, 4.111, 9.406], [7.807, 6.172, 13.145], [5.408, 3.419, 7.468], [9.9, 5.67, 8.17], [0.177, 9.638, 11.229], [4.21, 8.413, 13.099], [10.489, 1.35, 7.453], [3.357, 1.663, 6.173], [2.228, 5.439, 10.344], [8.288, 2.269, 6.533], [0.347, 3.338, 12.506], [3.737, 6.023, 10.17], [4.598, 5.402, 12.548], [7.675, 9.606, 10.089], [9.252, 4.658, 5.683], [2.946, 2.609, 7.454], [0.332, 9.541, 6.022], [3.41, 9.786, 12.715], [2.288, 4.052, 7.782], [7.985, 3.82, 6.214], [8.599, 2.178, 9.169], [7.284, 2.018, 10.084], [4.647, 9.438, 7.254], [2.696, 10.138, 9.382], [0.233, 6.815, 6.0], [1.908, 10.267, 7.972], [6.268, 4.406, 8.458], [8.918, 1.454, 7.771], [4.84, 5.424, 5.85], [3.083, 5.619, 13.178], [10.433, 8.205, 8.249], [0.034, 8.532, 12.385], [6.419, 3.389, 9.756], [7.622, 9.087, 7.528], [9.205, 6.934, 10.41], [4.16, 0.255, 6.4], [5.475, 5.844, 8.425], [6.668, 0.502, 12.272], [4.175, 7.852, 7.006], [10.364, 5.351, 6.638], [8.543, 8.26, 6.475], [1.026, 4.237, 6.781], [4.896, 6.317, 11.248], [9.304, 9.757, 10.319], [4.233, 2.712, 5.256], [7.571, 1.74, 11.664], [5.255, 3.833, 5.872], [1.13, 3.104, 18.674], [7.286, 0.83, 24.621], [6.597, 9.618, 20.449], [7.289, 4.329, 24.631], [2.034, 0.828, 24.622], [10.106, 8.024, 16.398], [3.33, 9.57, 24.252], [5.822, 7.864, 20.956], [9.913, 6.205, 20.522], [10.056, 2.577, 22.862], [5.776, 0.823, 21.04], [8.421, 10.418, 19.891], [5.016, 6.404, 15.983], [9.727, 7.829, 24.674], [7.334, 6.076, 22.669], [7.716, 4.297, 17.68], [8.888, 5.571, 18.874], [7.33, 9.579, 22.664], [10.053, 9.505, 20.618], [6.192, 10.217, 18.592], [0.826, 7.835, 21.005], [8.806, 7.893, 20.619], [7.335, 2.586, 22.667], [1.28, 5.24, 16.829], [7.907, 0.82, 18.146], [2.082, 6.074, 22.669], [3.332, 2.573, 24.255], [7.286, 7.83, 24.623], [2.233, 8.086, 19.331], [10.962, 0.83, 21.016], [8.582, 9.576, 24.248], [4.802, 9.572, 22.862], [0.668, 0.827, 23.148], [8.583, 2.575, 24.252], [0.577, 9.318, 18.9], [8.583, 6.076, 24.254], [3.331, 6.071, 24.257], [0.668, 7.826, 23.148], [4.476, 7.823, 24.679], [2.187, 4.887, 18.766], [4.48, 4.322, 24.681], [5.38, 8.605, 14.186], [5.917, 7.824, 23.152], [6.875, 8.956, 16.33], [4.805, 6.074, 22.869], [0.814, 9.672, 16.909], [2.034, 7.823, 24.624], [0.671, 4.327, 23.152], [0.508, 4.411, 20.959], [4.776, 2.564, 20.436], [9.727, 0.824, 24.673], [10.054, 9.578, 22.856], [9.489, 3.97, 16.736], [4.475, 0.818, 24.675], [2.085, 2.583, 22.668], [5.032, 2.15, 18.559], [7.936, 2.622, 18.706], [2.076, 0.749, 17.24], [3.872, 0.543, 18.27], [5.922, 4.326, 23.156], [0.604, 1.951, 14.821], [1.514, 2.504, 20.573], [4.532, 0.087, 16.147], [4.807, 2.576, 22.868], [2.081, 9.574, 22.665], [9.73, 4.324, 24.675], [5.916, 0.824, 23.149], [0.728, 6.42, 18.933], [9.997, 6.083, 17.13], [2.038, 4.326, 24.63], [8.104, 6.045, 16.332], [10.055, 6.076, 22.865], [6.157, 4.005, 16.43], [6.797, 0.485, 9.651], [6.857, 7.144, 15.163], [6.409, 5.958, 10.728], [5.786, 4.232, 20.986], [6.154, 10.333, 15.544], [2.791, 6.403, 15.966], [6.038, 5.554, 18.389], [3.675, 4.78, 17.406], [3.085, 1.336, 20.045], [3.099, 7.278, 13.557], [2.798, 1.851, 12.81], [7.04, 1.156, 16.283], [5.225, 6.048, 20.3], [8.09, 5.861, 11.481], [3.319, 6.445, 19.565], [3.142, 3.848, 20.25], [10.235, 8.202, 14.295], [2.803, 4.886, 14.525], [2.267, 8.117, 17.178], [9.737, 0.593, 17.216], [4.829, 7.868, 11.676], [0.786, 9.614, 14.804], [0.346, 2.405, 16.927], [0.966, 1.926, 13.124], [3.664, 9.369, 19.292]]}, "run_times": ["melt and quench of 2 cells with the learned potential PET-MAD, 64 runs (170 atoms): 1,964 to 9,350 s each on 4 vCPUs (AMD EPYC, Intel Xeon).", "r²SCAN relaxation, 128 runs (170 atoms): 116 to 1,309 s each on 16 vCPUs (AMD EPYC, Intel Xeon).", "HSE06 single point, 4 runs (170 atoms): 805 to 995 s each on 16 vCPUs (Intel Xeon)."]}